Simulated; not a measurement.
{"formula": "LaMg2Zn3", "space_group": "P6/mmm", "property": "plasma frequency and Fermi velocity", "method": {"name": "r²SCAN", "program": "The DFT code and BoltzTraP2 26.3.1", "known_error": "In our tests on 28 metals, its plasma frequencies missed the measured ones by 13% in the median and were mostly too high, most of all in the magnets Fe and FeSn, at 1.7 and 2.6 times the measured."}, "notes": ["BoltzTraP2 interpolated the bands from 152 irreducible k-points. The sums over the Fermi surface are at 300 K, without spin–orbit coupling. The plasma frequency is Drude's, unscreened. All electrons are taken to have one mean free path λ, which isn't calculated. Correlations that make electrons heavier are left out."], "structure": {"cell": {"a": 5.651, "c": 4.418}, "sites": [["La", "1a", 0, 0, 0], ["Mg", "2c", "1/3", "2/3", 0], ["Zn", "3g", 0.5, 0, 0.5]], "relaxed_in": "r²SCAN", "starting_structure": "a calculated one from the Alexandria database"}, "values": {"plasma_frequency_eV": 4.16, "rms_fermi_velocity_1e5_m_per_s": 5.83, "resistivity_times_mean_free_path_1e-16_ohm_m2": 17.4, "lowest_plasma_frequency_eV": 3.99, "highest_plasma_frequency_eV": 4.47, "resistivity_times_mean_free_path_along_best_axis_1e-16_ohm_m2": 15.2, "resistivity_times_mean_free_path_along_worst_axis_1e-16_ohm_m2": 18.8}, "ground_state": {"method": "r²SCAN", "program": "dft", "energy_above_hull_meV_per_atom": 54, "magnetic_order": "none"}, "notes_on_the_results": {"notes": ["The plasma frequency is 3.99 eV in the ab plane and 4.47 along c, with a root mean square of 4.16. On their own k-mesh, these sums have 0.40 states per eV and atom at the Fermi level.", "The resistivity times λ is 18.8 × 10⁻¹⁶ Ω m² in the ab plane and 15.2 along c, with a harmonic mean of 17.4."]}, "run_times": {"this_property": ["r²SCAN single point with band energies, 2 runs (6 atoms, 441 k-points): 5 s (bands at 60 k-points) and 5 s (bands at 152 k-points) on 4 vCPUs (AMD EPYC).", "r²SCAN single point with band energies (6 atoms, 441 k-points, bands at 320 k-points): 8 s on 16 vCPUs (Intel Xeon).", "BoltzTraP2, band interpolation and Boltzmann transport, 2 runs (6 atoms, 6 bands): 7 s (60 irreducible k-points) and 8 s (152 irreducible k-points) on 4 vCPUs (AMD EPYC).", "Together these used 3.8 vCPU-minutes."]}}